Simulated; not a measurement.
{"formula": "Sr3MgIn", "space_group": "Cmcm", "property": "orbital make-up of the electronic states", "method": {"name": "r²SCAN, with Löwdin's projections of the states", "program": "our DFT code", "known_error": "In our tests on 61 crystals, our DFT code and VASP agreed within 0.05 eV on a centre and 1 point on a share nine times in ten, but another choice of orbitals often changes a share by 10 to 60% of itself, and typically moves a centre by 0.1 eV, or by 0.3 for an early metal's d and 0.7 for a metal's p."}, "notes": ["Our DFT code projects the states on free atoms' orbitals, made orthogonal by Löwdin's method, and our own script averages over energy, so counts and shares are approximate.", "A shell's centre is the mean energy of the middle 80% of its filled states, over all its element's atoms, and its marks are the means around their 10% and 90% points. Its count includes its share of the bonds, so a formally empty shell has one too.", "Energies are from the Fermi level, and states are counted down to −17 eV. A shell may have gaps between its marks, so its centre is a mean and needn't be a level. Weight in a distant band can pull a mark far out, and the centre too.", "Densities of states are of both spins, and are converged to about 5%, except beside narrow peaks and in dips. Those at the Fermi level are averaged over about 0.1 eV, so beside a steep edge they take in its tail.", "The rest of the states lies in shells that aren't named, such as most elements' outer s, or in no orbital, as between the atoms. Most metals' empty p shells aren't projected on, so their neighbours' counts and shares take in part of that weight.", "The empty d shell of Sr is projected on for the shares, and not for the counts.", "The d shell of Sr is wide enough to take in part of the neighbours' states, so its weight at the Fermi level can be too high.", "These states are calculated without spin–orbit coupling, which would split In 5p."], "values": {"filled_shells": {"In 5s": {"electrons_per_atom": 1.7, "centre_eV": -5.01, "lower_mark_eV": -5.6, "upper_mark_eV": -2.7}, "In 5p": {"electrons_per_atom": 3.6, "centre_eV": -0.97, "lower_mark_eV": -2.6, "upper_mark_eV": -0.2}}, "states_at_the_fermi_level_per_eV_per_atom": 0.66, "mean_states_per_eV_per_atom_in_ranges_from_the_fermi_level": {"−1.5 to 0 eV": 0.76, "−0.3 to 0 eV": 0.78, "0 to 0.3 eV": 0.48, "0 to 1.5 eV": 0.73}, "shares_at_the_fermi_level_percent": {"Sr 4d": 55, "In 5p": 27, "In 5s": 1, "the rest": 18}, "states_at_the_fermi_level_per_eV_per_atom_of_its_element": {"Sr 4d": 0.6, "In 5s": 0.017, "In 5p": 0.89}}, "structure": {"cell": {"a": 5.854, "b": 22.646, "c": 5.851}, "sites": [["Sr", "4c", 0, 0.0731, 0.25], ["Sr", "4c", 0, 0.2498, 0.25], ["Sr", "4c", 0, 0.4269, 0.25], ["Mg", "4c", 0, 0.6612, 0.25], ["In", "4c", 0, 0.8397, 0.25]], "relaxed_in": "r²SCAN", "starting_structure": "a calculated one from the Alexandria database"}, "ground_state": {"method": "r²SCAN", "program": "our DFT code", "energy_above_hull_meV_per_atom": 45, "magnetic_order": "none"}, "notes_on_the_results": {"notes": ["Within 1.5 eV of the Fermi level the density of states, per eV and atom and averaged over about 0.1 eV, is highest (1.11) at −0.60 eV. It stays above half of that from −1.33 to +0.08 eV. Within 1.5 eV of the Fermi level it is lowest (0.39) at +0.30 eV."]}, "run_times": {"this_property": ["Our DFT code, r²SCAN single point with density of states, 2 runs (10 atoms, 6×6×6 k-mesh, 1,584-point k-mesh for the density of states): 56 to 58 s each on 16 vCPUs (AMD EPYC).", "Of these, the runs added for the analysis of the shells (methods run: r²SCAN) used 15 vCPU-minutes.", "Of these, the runs added for the analysis of the Fermi level (methods run: r²SCAN) used 15 vCPU-minutes.", "A calculation may also rest on runs that weren't added for it."]}}